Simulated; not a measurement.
{"formula": "BaB4S7", "space_group": "Pmn2_1", "property": "relaxed structure and formation energy", "method": {"name": "r²SCAN", "program": "dft", "known_error": "On compounds other than oxides and halides in our tests, it missed measured formation enthalpies by 0.06 eV per atom and volumes by 1.6% on average. Its competing phases and elements may have used any of our builds. Put on one zero, their energies agreed within 0.13 meV per atom in nine of ten, but about one magnetic run in fifty ended in another state."}, "notes": ["A learned potential took the relaxation's first steps, and DFT finished it. No distortion of lower symmetry was looked for, except any that an order of spins or orbitals brings, so the crystal may be unstable against one.", "The hull is built from a list of measured and predicted phases of these elements, in the same method. Most of those were relaxed by a learned potential and then loosely by DFT, which in a few left the potential's cell as it was.", "A label such as B1 counts that element's sites, in the structure's order.", "The formation energy is relative to bcc Ba, α-rhombohedral B and orthorhombic S₈.", "Our list of phases has no other structure of this formula, so none was compared.", "The gap in r²SCAN is typically 20 to 30% too narrow, by our tests."], "values": {"formation_energy_eV_per_atom": -0.867, "energy_above_hull_meV_per_atom": 15, "cohesive_energy_eV_per_atom": 4.82, "band_gap_eV": 3.16, "gap_is_direct": true, "least_direct_gap_eV": 3.16, "density_g_per_cm3": 3.35, "volume_Å3_per_atom": 16.75, "magnetic_order": "none", "dimensions_of_bonding": 3, "is_polar": true, "nearest_neighbours_Å": {"B–S": 1.89, "Ba–S": 3.22}, "neighbours": {"Ba": "12 S at 3.22 to 3.56 Å [BaS₁₂ anticuboctahedron; 1 more S at 4.26 Å]", "B1 and B2": "4 S at 1.89 to 2.04 Å", "S1, S2 and S3": "2 B at 1.89 to 1.94 Å (114 to 118° apart) and 2 Ba at 3.22 to 3.56 Å", "S4": "3 B (2 at 1.96 and 1 at 2.04 Å) and 1 Ba at 3.54 Å"}, "shortest_distances_of_other_pairs_Å": {"Ba–B": 3.81}, "lowest_mixture_of_other_formulas": [{"formula": "BaB2S4", "space_group": "Cc", "share_of_atoms": 0.583, "formation_energy_eV_per_atom": -1.154, "structure_is_from": "the Materials Project"}, {"formula": "B2S3", "space_group": "Cm", "share_of_atoms": 0.417, "formation_energy_eV_per_atom": -0.5, "structure_is_from": "our own calculations"}], "energy_above_that_mixture_meV_per_atom": 15}, "structure": {"cell": {"a": 13.388, "b": 5.581, "c": 5.38}, "sites": [["Ba", "2a", 0, 0.1987, 0], ["B", "4b", 0.1243, 0.6715, 0.4076], ["B", "4b", 0.248, 0.1761, 0.4302], ["S", "2a", 0, 0.8093, 0.5247], ["S", "4b", 0.1284, 0.7126, 0.0527], ["S", "4b", 0.1283, 0.3415, 0.5037], ["S", "4b", 0.2371, 0.8459, 0.5536]], "relaxed_in": "r²SCAN", "before_relaxation": {"source": "a calculated one from the Alexandria database", "space_group": "Pmn2_1", "cell": {"a": 13.454, "b": 5.605, "c": 5.395}, "sites": [["Ba", "2a", 0, 0.2005, 0], ["B", "4b", 0.1243, 0.6719, 0.4096], ["B", "4b", 0.248, 0.1756, 0.4321], ["S", "2a", 0, 0.8074, 0.5267], ["S", "4b", 0.1284, 0.7156, 0.0552], ["S", "4b", 0.1285, 0.3419, 0.5034], ["S", "4b", 0.2366, 0.8463, 0.5558]]}}, "notes_on_the_results": {"notes": ["Through its 12 S, Ba shares faces with 2 Ba, edges with 2 Ba and 8 B, and corners with 10 B. Through its 4 S, B1 shares edges with 2 Ba, and corners with 3 Ba and 5 B (B–S–B 113 to 118°). Through its 4 S, B2 shares edges with 2 Ba, and corners with 2 Ba and 6 B (B–S–B 113 to 116°).", "The relaxed crystal is itself among the listed phases, one from Alexandria.", "No moments survive from a start with parallel spins.", "The band gap is direct, at Γ."]}, "run_times": {"relaxation_and_ground_state": ["The learned potential PET-MAD, first guess at the structure, which DFT may not use (24 atoms): 18 s on 4 vCPUs (AMD EPYC).", "r²SCAN single point (24 atoms, 24 k-points, spin-polarised): 29 s on 4 vCPUs (AMD EPYC).", "r²SCAN single point (24 atoms, 100 k-points): 13 s on 16 vCPUs (AMD EPYC).", "r²SCAN relaxation (24 atoms, 24 k-points, 5 steps): 15 s on 16 vCPUs (AMD EPYC).", "r²SCAN single point with band energies (24 atoms, 24 k-points, bands at 38 k-points): 12 s on 16 vCPUs (AMD EPYC).", "r²SCAN single point with band energies (24 atoms, 24 k-points, bands at 11 k-points): 34 s on 4 vCPUs (AMD EPYC).", "Together these used 16 vCPU-minutes."]}}